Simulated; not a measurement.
{"formula": "FeNiCu", "space_group": "P4/nmm", "property": "relaxed structure and formation energy", "method": {"name": "r²SCAN", "program": "dft", "known_error": "On magnetic metals in our tests, it missed measured formation enthalpies by 0.08 eV per atom and volumes by 2% on average. Its competing phases and elements may have used any of our builds. Put on one zero, their energies agreed within 0.13 meV per atom in nine of ten, but about one magnetic run in fifty ended in another state."}, "notes": ["A learned potential took the relaxation's first steps, and DFT finished it. No distortion of lower symmetry was looked for, except any that an order of spins or orbitals brings, so the crystal may be unstable against one.", "The hull is built from a list of measured and predicted phases of these elements, in the same method. Most of those were relaxed by a learned potential and then loosely by DFT, which in a few left the potential's cell as it was.", "In our tests the cohesive energies of 22 transition metals missed by 0.4 eV per atom on average, and a compound carries its elements' errors in proportion.", "The states at the Fermi level are averaged over about 0.1 eV.", "The formation energy is relative to ferromagnetic bcc Fe, ferromagnetic fcc Ni and fcc Cu.", "r²SCAN puts the magnetic metals Cr, Fe and Co too low in energy beside many of their compounds, so one that has been made can seem unstable, most of all where that element is among its competing phases. In our tests, the formation energies of CoSb, Co₂P, Zr₂Co, HfCo₂, FeGe, FeSi and Cr₃Si lay about 0.1 to 0.2 eV per atom above measured ones, but those of Pt's alloys with Cr or Fe (CrPt₃, FePt, FePt₃ and Fe₃Pt) lay about as far below.", "r²SCAN can give a metal moments that are too large, or that the real one lacks, and can choose the wrong order."], "caution": "Some of these results are doubtful; see the notes after them.", "structure": {"origin_choice": 2, "cell": {"a": 2.499, "c": 10.815}, "sites": [["Fe", "2c", 0.25, 0.25, 0.0895], ["Ni", "2c", 0.25, 0.25, 0.7478], ["Cu", "2c", 0.25, 0.25, 0.4165]], "relaxed_in": "r²SCAN", "before_relaxation": {"source": "a calculated one from the Alexandria database", "space_group": "P4/nmm", "origin_choice": 2, "cell": {"a": 2.515, "c": 10.879}, "sites": [["Fe", "2c", 0.25, 0.25, 0.0867], ["Ni", "2c", 0.25, 0.25, 0.7516], ["Cu", "2c", 0.25, 0.25, 0.4151]]}}, "values": {"formation_energy_eV_per_atom": 0.004, "energy_above_hull_meV_per_atom": 74, "cohesive_energy_eV_per_atom": 4.4, "band_gap_eV": 0.0, "states_at_fermi_level_per_eV_per_atom": 0.77, "unenhanced_sommerfeld_coefficient_mJ_per_K2_per_mol_of_atoms": 1.81, "density_g_per_cm3": 8.76, "volume_Å3_per_atom": 11.26, "magnetic_order": "antiferromagnetic", "kind_of_order_is_decided_in_this_method": false, "net_moment_μB_per_formula_unit": 0.0, "dimensions_of_bonding": 3, "is_polar": false, "nearest_neighbours_Å": {"Fe–Ni": 2.49, "Cu–Cu": 2.5}, "neighbours": {"Fe": "4 Ni at 2.49 Å and 8 Fe (4 at 2.50 and 4 at 2.62 Å) [cuboctahedron]", "Ni": "4 Fe at 2.49 Å, 4 Ni at 2.50 Å and 4 Cu at 2.51 Å [cuboctahedron]", "Cu": "8 Cu (4 at 2.50 and 4 at 2.53 Å) and 4 Ni at 2.51 Å [cuboctahedron]"}, "shortest_distances_of_other_pairs_Å": {"Fe–Cu": 3.54}, "lowest_mixture_of_other_formulas": [{"formula": "FeNi", "space_group": "P4/mmm", "share_of_atoms": 0.667, "formation_energy_eV_per_atom": -0.105, "structure_is_from": "the Materials Project"}, {"formula": "Cu", "share_of_atoms": 0.333}], "energy_above_that_mixture_meV_per_atom": 74}, "notes_on_the_results": {"notes": ["Another structure of this formula, one from the Materials Project in space group P3m1, lies 50 meV per atom above the crystal.", "The magnetic order is undecided, since the lowest states are too close to rank with confidence."]}, "run_times": {"relaxation_and_ground_state": ["The learned potential PET-OMat, first guess at the structure, which DFT may not use (6 atoms): 9 s on 4 vCPUs (AMD EPYC).", "r²SCAN single point, 11 runs: from 7 s (6 atoms, 243 k-points, spin-polarised) to 36 s (6 atoms, 1,568 k-points, spin-polarised) on 4 vCPUs (AMD EPYC), summing to 3.5 min.", "r²SCAN single point, 6 runs (spin-polarised): from 14 s (12 atoms, 256 k-points, light settings) to 30 s (24 atoms, 128 k-points, light settings) on 16 vCPUs (AMD EPYC), summing to 2.0 min.", "r²SCAN relaxation, 4 runs (spin-polarised): from 12 s (6 atoms, 576 k-points, 6 steps) to 32 s (12 atoms, 288 k-points, 11 steps) on 16 vCPUs (AMD EPYC), summing to 94 s.", "r²SCAN single point with band energies (12 atoms, 784 k-points, bands at 177 k-points, spin-polarised): 28 s on 16 vCPUs (AMD EPYC).", "Together these used 79 vCPU-minutes."]}}